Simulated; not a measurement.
{"series": "Au through openings in monolayer 1H-WS₂", "what_changes": "the opening", "about": "These values are gathered from the members' own records, and the series may have further members that aren't given here. A pair of members is compared in the methods that have both. The methods disagree on it if two put it in opposite orders, each by more than any stated margin, and it's otherwise too close to tell if one is within that margin. Signs are counted likewise. A percentage is null where the mean size is within the margin. Agreement between methods doesn't show that they're right.", "quantities": [{"quantity": "the barrier for one neutral atom to pass through, from where it lands on the upper face (0 where it falls into the opening; a low one can hide a deep trap, as it leaves out the energy to get away), in eV", "methods_and_checks": ["Plane-wave PAW DFT in our DFT code, on a neutral, free-standing sheet. r²SCAN+rVV10 (in TaS₂ and NbS₂, rev-vdW-DF2) relaxed the minima and paths, which the learned potential PET-MAD-S 1.6 proposed, and the other functionals are single points at its structures. The barriers are unchecked, as we found no measured one for a metal's passage through a known opening. Against related measurements, mostly on supported sheets or bulk crystals, r²SCAN+rVV10 missed two of our marks. Taking a top under the free atom's energy plus 0.3 eV as passable, it gave 4 of 5 reported outcomes (3 of them inferred with DFT's help), but not the only one that was blocked, Au at bilayer silica. For K on graphene it gave a binding 46% (0.46 eV) stronger, and a height just over 7% lower, than those on graphite, against marks of 25% and 7%. It met our marks on 6 bond lengths in graphene's holes (1.2% off on average; 4 are EXAFS fits of N-doped carbon powders) and on adatoms' sites and magnetism (5 of 6 right, but not Co's site). The search can miss a lower path or minimum. A second one, with other random starts and twice the effort, moved 5 of 58 random cases' barriers by over 0.1 eV: one down by 0.4 eV (53%), and four up by 8 to 14%. Another learned potential led DFT to a barrier over 0.1 eV lower in 2 of 27 (by 4 to 5%), and to such a deeper minimum in 1 of 28 (by 7% of its binding). Cells about twice as large moved 10 barriers by 0.05 eV on average (1.5% of their mean, but 45% of the smallest), and their binding energies by up to 7%, though the cases that depend most on the k-mesh weren't among them. In 4 cases VASP, on the same structures, differed by up to 0.02 eV in the barrier (at most 8%) and up to 0.13 eV in the binding energy (29% of that one)."], "members": [{"member": "O in place of one S of the upper face", "note": "A trap lies on the path, out of which the atom has to climb about 6.7 eV in r²SCAN+rVV10, more than the barrier from above.", "r²SCAN+rVV10": 6.55, "HSE06+rVV10": 6.3, "rev-vdW-DF2": 6.64, "RPBE": 7.28}, {"member": "no defect", "r²SCAN+rVV10": 7.14, "HSE06+rVV10": 6.88, "rev-vdW-DF2": 7.22, "RPBE": 7.98}, {"member": "one S vacancy in the upper face", "r²SCAN+rVV10": 6.64, "HSE06+rVV10": 6.64, "rev-vdW-DF2": 6.59, "RPBE": 6.85}, {"member": "one W vacancy", "note": "In r²SCAN+rVV10 the opening holds the atom 2.7 eV more tightly than the perfect sheet does, so getting away costs more than passing. The finer k-mesh moved r²SCAN+rVV10's barrier from 0.20 to 0.15 eV, so it probably depends on the cell's size too.", "r²SCAN+rVV10": 0.15, "HSE06+rVV10": 0.17, "rev-vdW-DF2": 0.21, "RPBE": 0.29}, {"member": "two S vacancies, one in each face and as close as they can be", "r²SCAN+rVV10": 4.01, "HSE06+rVV10": 3.95, "rev-vdW-DF2": 4.13, "RPBE": 4.54}, {"member": "two neighbouring S vacancies in the upper face", "r²SCAN+rVV10": 5.71, "HSE06+rVV10": 5.75, "rev-vdW-DF2": 5.68, "RPBE": 5.96}, {"member": "a vacancy of one W and three of its S neighbours (cut from the upper face)", "note": "On the way from below the atom meets a trap, out of which it has to climb about 0.5 eV in r²SCAN+rVV10, more than the barrier from that side. In r²SCAN+rVV10 the opening holds the atom 2.4 eV more tightly than the perfect sheet does, so getting away costs more than passing.", "r²SCAN+rVV10": 0.39, "HSE06+rVV10": 0.39, "rev-vdW-DF2": 0.41, "RPBE": 0.42}, {"member": "two neighbouring empty S columns", "r²SCAN+rVV10": 2.91, "HSE06+rVV10": 3.01, "rev-vdW-DF2": 3.14, "RPBE": 3.49}, {"member": "a vacancy of one W and all its six S neighbours", "note": "From above the atom relaxes as far as it does from below, so no barrier was found on the way in. What holds it back is the depth of its minimum. In r²SCAN+rVV10 the opening holds the atom 5.3 eV more tightly than the perfect sheet does, so getting away costs more than passing. ", "r²SCAN+rVV10": 0.0}], "agreement": {"margin": 0.1, "all methods": {"on_each_member's_sign": {"agree": 8, "disagree": 0}, "on_each_pair's_order": {"agree": 27, "disagree": 1}}, "HSE06+rVV10 against r²SCAN+rVV10": {"on_each_member's_sign": {"agree": 8, "disagree": 0}, "on_each_pair's_order": {"agree": 27, "disagree": 0, "too_close_to_tell": 1}, "mean_difference": -0.0512, "mean_absolute_difference_as_percent_of_the_mean_size": 2.2, "mean_absolute_difference_in_changes_between_members_as_percent_of_their_mean_size": 4.5}, "rev-vdW-DF2 against r²SCAN+rVV10": {"on_each_member's_sign": {"agree": 8, "disagree": 0}, "on_each_pair's_order": {"agree": 27, "disagree": 0, "too_close_to_tell": 1}, "mean_difference": 0.065, "mean_absolute_difference_as_percent_of_the_mean_size": 2.0, "mean_absolute_difference_in_changes_between_members_as_percent_of_their_mean_size": 3.2}, "RPBE against r²SCAN+rVV10": {"on_each_member's_sign": {"agree": 8, "disagree": 0}, "on_each_pair's_order": {"agree": 27, "disagree": 0, "too_close_to_tell": 1}, "mean_difference": 0.414, "mean_absolute_difference_as_percent_of_the_mean_size": 9.9, "mean_absolute_difference_in_changes_between_members_as_percent_of_their_mean_size": 10.8}}}, {"quantity": "the atom's binding energy in the deepest minimum that was found at the opening with the sheet's atoms in their places, from the free atom (positive where it binds), in eV", "methods_and_checks": ["Plane-wave PAW DFT in our DFT code, on a neutral, free-standing sheet. r²SCAN+rVV10 (in TaS₂ and NbS₂, rev-vdW-DF2) relaxed the minima and paths, which the learned potential PET-MAD-S 1.6 proposed, and the other functionals are single points at its structures. The barriers are unchecked, as we found no measured one for a metal's passage through a known opening. Against related measurements, mostly on supported sheets or bulk crystals, r²SCAN+rVV10 missed two of our marks. Taking a top under the free atom's energy plus 0.3 eV as passable, it gave 4 of 5 reported outcomes (3 of them inferred with DFT's help), but not the only one that was blocked, Au at bilayer silica. For K on graphene it gave a binding 46% (0.46 eV) stronger, and a height just over 7% lower, than those on graphite, against marks of 25% and 7%. It met our marks on 6 bond lengths in graphene's holes (1.2% off on average; 4 are EXAFS fits of N-doped carbon powders) and on adatoms' sites and magnetism (5 of 6 right, but not Co's site). The search can miss a lower path or minimum. A second one, with other random starts and twice the effort, moved 5 of 58 random cases' barriers by over 0.1 eV: one down by 0.4 eV (53%), and four up by 8 to 14%. Another learned potential led DFT to a barrier over 0.1 eV lower in 2 of 27 (by 4 to 5%), and to such a deeper minimum in 1 of 28 (by 7% of its binding). Cells about twice as large moved 10 barriers by 0.05 eV on average (1.5% of their mean, but 45% of the smallest), and their binding energies by up to 7%, though the cases that depend most on the k-mesh weren't among them. In 4 cases VASP, on the same structures, differed by up to 0.02 eV in the barrier (at most 8%) and up to 0.13 eV in the binding energy (29% of that one)."], "members": [{"member": "O in place of one S of the upper face", "r²SCAN+rVV10": 0.96, "HSE06+rVV10": 0.73, "rev-vdW-DF2": 0.81, "RPBE": 0.25}, {"member": "no defect", "r²SCAN+rVV10": 0.97, "HSE06+rVV10": 0.73, "rev-vdW-DF2": 0.82, "RPBE": 0.25}, {"member": "one S vacancy in the upper face", "r²SCAN+rVV10": 2.97, "HSE06+rVV10": 2.93, "rev-vdW-DF2": 2.62, "RPBE": 1.58}, {"member": "one W vacancy", "note": "The finer k-mesh moved r²SCAN+rVV10's barrier from 0.20 to 0.15 eV, so it probably depends on the cell's size too.", "r²SCAN+rVV10": 3.7, "HSE06+rVV10": 3.92, "rev-vdW-DF2": 3.21, "RPBE": 2.08}, {"member": "two S vacancies, one in each face and as close as they can be", "r²SCAN+rVV10": 2.85, "HSE06+rVV10": 2.82, "rev-vdW-DF2": 2.49, "RPBE": 1.52}, {"member": "two neighbouring S vacancies in the upper face", "r²SCAN+rVV10": 3.16, "HSE06+rVV10": 3.11, "rev-vdW-DF2": 2.83, "RPBE": 1.81}, {"member": "a vacancy of one W and three of its S neighbours (cut from the upper face)", "r²SCAN+rVV10": 3.4, "HSE06+rVV10": 3.32, "rev-vdW-DF2": 3.08, "RPBE": 2.14}, {"member": "two neighbouring empty S columns", "note": "In r²SCAN+rVV10 a minimum with an atom of the sheet out of its place lies 0.12 eV deeper.", "r²SCAN+rVV10": 3.41, "HSE06+rVV10": 3.4, "rev-vdW-DF2": 3.02, "RPBE": 2.07}, {"member": "a vacancy of one W and all its six S neighbours", "r²SCAN+rVV10": 6.3, "HSE06+rVV10": 5.97, "rev-vdW-DF2": 6.1, "RPBE": 5.21}], "agreement": {"margin": 0.1, "all methods": {"on_each_member's_sign": {"agree": 9, "disagree": 0}, "on_each_pair's_order": {"agree": 31, "disagree": 0, "too_close_to_tell": 5}}, "HSE06+rVV10 against r²SCAN+rVV10": {"on_each_member's_sign": {"agree": 9, "disagree": 0}, "on_each_pair's_order": {"agree": 34, "disagree": 0, "too_close_to_tell": 2}, "mean_difference": -0.0878, "mean_absolute_difference_as_percent_of_the_mean_size": 4.4, "mean_absolute_difference_in_changes_between_members_as_percent_of_their_mean_size": 10.7}, "rev-vdW-DF2 against r²SCAN+rVV10": {"on_each_member's_sign": {"agree": 9, "disagree": 0}, "on_each_pair's_order": {"agree": 34, "disagree": 0, "too_close_to_tell": 2}, "mean_difference": -0.304, "mean_absolute_difference_as_percent_of_the_mean_size": 9.9, "mean_absolute_difference_in_changes_between_members_as_percent_of_their_mean_size": 7.8}, "RPBE against r²SCAN+rVV10": {"on_each_member's_sign": {"agree": 9, "disagree": 0}, "on_each_pair's_order": {"agree": 31, "disagree": 0, "too_close_to_tell": 5}, "mean_difference": -1.2, "mean_absolute_difference_as_percent_of_the_mean_size": 39.0, "mean_absolute_difference_in_changes_between_members_as_percent_of_their_mean_size": 20.1}}}]}